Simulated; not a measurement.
{"formula": "Ag2NiScF7", "space_group": "Imm2", "property": "barrier to an ion's migration", "of": {"ion": "Ag", "charge": 1, "mechanism": "vacancy", "path": "the easiest"}, "method": {"name": "HSE06 in a supercell, on paths from nudged elastic bands in the learned potential PET-OMat", "program": "The DFT code, with UPET 0.3.1 and ASE 3.30 for the paths", "known_error": "In our tests on 21 barriers of charged defects in insulators, nearly all of them vacancies, HSE06 missed the measured one by 0.16 eV on average and was too low in 17, where r²SCAN missed by 0.13 eV; none of those tests was on a magnet."}, "notes": ["The barrier is the least energy, above the lowest form of one isolated vacancy, at which the hops that were found join into an endless path. The energy to make the vacancy, its binding to other defects, and zero-point motion are left out.", "The potential's own figures and the size corrections come from structures that the learned potential PET-OMat relaxed and DFT didn't. The potential was trained on PBE, and has no notion of charge.", "Each energy has its own size correction, for the strain between the defect and its periodic copies, which the potential finds in a cell of 176 atoms.", "HSE06 samples the supercell's whole zone with one special k-point.", "The limiting hop is that of DFT's path, and needn't be the one that sets the potential's own barrier.", "An element's sites are numbered in the order in which the structure lists them.", "The search follows a limited number of forms and hops, and can miss a lower path.", "Fixed settings of the search for hops, unless a run says otherwise: BFGS relaxes the defect's forms to 0.015 eV/Å or for 150 steps, whichever comes first. Each hop is first relaxed halfway along, in up to 5 of the roomiest ways past the atoms in between. Only hops that may bear on a barrier, and a few more, get a band, by one of those ways. Another way gets one only if its middle lies below that band's top, so a lower way can be missed. A band starts with 5 to 9 images between its ends, and has springs of 1 eV/Å² and the improved tangent. FIRE moves it to 0.3 eV/Å or for 25 steps, and then, with its top image climbing and looser limits for the others, to 0.04 eV/Å or for 80 steps. A band that passes a resting place is split there. A top image that hasn't settled is then moved on its own, by BFGS. A hop is given up if its ends relax to other places, if over 0.12 eV/Å is left on its top image, or if an atom jumps over 2.2 Å between images. In a larger cell BFGS relaxes each form and saddle to 0.01 eV/Å or for 110 steps, with a saddle kept from moving along its unstable mode, or along its band if none is found. It counts as lost there if its fastest atom's distance to one of its 4 nearest neighbours changes by over 0.3 Å. Any band still running 120 minutes into the search is stopped, and so is any relaxation at 180 minutes.", "Fixed settings of the denser bands in PET-OMat: up to 12 hops that still have no saddle, and may decide the easiest path or the barrier that was asked for, get such bands from two starts, and keep the lower. Those have 7 to 35 images between their ends, whatever number the run has set, and springs of 5 eV/Å². FIRE moves them whole for up to 250 steps, and only then do their top images climb, by BFGS. They are given up 220 minutes into the search, and in this potential the search's other two limits on time are 180 minutes longer than usual.", "Fixed settings of DFT's correction of a hop: it takes up to 10 quasi-Newton steps, which start from the potential's force constants and move no atom over 0.2 Å. They end once the next is predicted to change the energy by under 0.02 eV, or 0.06 after the last that is allowed, and that change is added. A saddle whose first forces reach 0.15 eV/Å (rms) is also tested by a step off it, if any step is left. HSE06 takes its own such steps after the semilocal functional's, from that one's geometry and force constants wherever it has settled the cell.", "The remaining notes are on the crystal's structure and ground state.", "In our tests on five chlorides and bromides, the gap in r²SCAN with a U was up to 1.5 eV too narrow. We have tested no fluoride, whose gap may be several eV too narrow.", "r²SCAN+U can choose the wrong magnetic order, or give one to a crystal that really has none."], "caution": "Some of these results are doubtful; see the notes after them.", "structure": {"cell": {"a": 7.432, "b": 10.525, "c": 7.778}, "sites": [["Ag", "4c", 0.2421, 0, 0], ["Ag", "4d", 0, 0.2658, 0.2105], ["Ni", "4c", 0.2481, 0, 0.4618], ["Sc", "4d", 0, 0.2481, 0.7148], ["F", "2a", 0, 0, 0.371], ["F", "2b", 0, 0.5, 0.0482], ["F", "4d", 0, 0.1545, 0.944], ["F", "4d", 0, 0.3487, 0.4907], ["F", "8e", 0.1978, 0.1325, 0.6392], ["F", "8e", 0.1999, 0.3666, 0.7848]], "relaxed_in": "r²SCAN+U (U = 2.4 eV on Ni)", "starting_structure": "a calculated one from the Materials Cloud three-dimensional crystals database, as copied in the data set Massive Atomic Diversity"}, "values": {"barrier_eV": 0.16, "path_crosses_the_crystal": "along a", "hops_calculated_in_DFT": [{"between": "Ag1 and Ag1", "length_Å": 3.83, "direction": "along a", "saddle_above_the_lowest_form_eV": 0.15}, {"between": "Ag1 and Ag1", "length_Å": 3.6, "direction": "along a", "saddle_above_the_lowest_form_eV": 0.16}], "neighbours_of_the_moving_ion": {"at_the_limiting_saddle": "3 F at 2.27 to 2.30 Å, 2 more F at 2.87 to 2.91 Å and 2 Ag at 2.95 to 3.35 Å", "nearest_other_atom_there": "F at 3.24 Å", "nearest_F_there_had_they_not_moved": "1.88 to 2.19 Å", "nearest_F_when_it_is_on_its_lattice_site": "6 at 2.46 to 2.66 Å"}, "size_correction_in_the_barrier_eV": -0.02, "by_the_learned_potential_alone": {"barrier_eV": 0.15, "energies_along_the_limiting_hop_without_size_correction_eV": [0.0, 0.07, 0.14, 0.16, 0.17, 0.16, 0.14, 0.07, 0.0], "limiting_hop_bows_by_Å": 0.9}}, "ground_state": {"method": "r²SCAN+U", "program": "dft", "energy_above_hull_meV_per_atom": 13, "magnetic_order": "antiferromagnetic"}, "notes_on_the_results": {"notes": ["The supercell has 88 atoms and repeats every 10.8 Å, with the crystal's lattice held. The vacancy is made by removing Ag⁺, against a uniform background charge, so no polaron goes with it. The lattice is r²SCAN+U's, and HSE06's own could give another barrier. The potential has no notion of charge, so its own energies may be those of another charge.", "In PET-OMat the perfect supercell is slightly unstable: relaxed from small random shifts, its atoms end up to 0.43 Å from their sites, and its energy falls by 2.3 meV per atom, or 0.20 eV in all. The hops are those of the distorted supercell, with one of each kind standing for the rest.", "As the potential relaxes it, without DFT, the vacancy is lowest at Ag1. It is 0.20 eV higher at Ag2.", "For comparison, r²SCAN+U by the DFT code puts the limiting saddle 0.09 eV above the same form of the vacancy, with the same correction for the cell's size, where HSE06 has 0.16.", "The supercell's net moment is 0.0 μB with the vacancy at rest, and 0.0 at the saddle. Each was started from one pattern of spins, and other states of the spins or orbitals, which weren't searched, could shift the barrier.", "On the vacancy as r²SCAN+U had relaxed it, HSE06 found forces of 0.09 eV/Å (rms), and took 1 step, which moved atoms by up to 0.09 Å. On the saddle as r²SCAN+U had relaxed it, HSE06 found forces of 0.10 eV/Å (rms), and took 1 step, which moved atoms by up to 0.11 Å.", "Of 6 candidate hops, the potential has a finished band for 5. With no correction for the cell's size, it has the limiting hop's top at 0.17 eV. The lowest hops that this calculation left to the potential are one from Ag1 to Ag2, of 3.71 Å, with its top at 0.32 eV; one from Ag1 to Ag2, of 3.85 Å, at 0.32 eV. Those with no finished band include one from Ag2 to Ag2, of 5.39 Å, whose roughly relaxed middle lies at 1.57 eV.", "HSE06's barrier was sought only for the easiest path. In the semilocal functional, the easiest path takes 0.09 eV, and joining hops into one network in all three directions takes 0.46 eV, by a calculation that rests partly on structures which only the potential relaxed.", "To the potential this lattice is squeezed, with a mean pressure of 3.4 GPa, which can shift its own values. PET-OMat learned the oxides and fluorides of Ni with a Hubbard U. PET-OMat takes no spins as input, and learned mostly from parallel ones.", "In the supercell the potential has 0.17 eV for the saddle that limits its own easiest path, and on the same structures, with no atom moved, a second potential, MACE-MPA-0, has 0.25 eV."]}, "run_times": {"this_property": ["PBEsol+U single point (22 atoms, 2×2×2 k-mesh, spin-polarised): 7 s on 4 vCPUs (AMD EPYC).", "HSE06 single point, 8 runs (spin-polarised): from 28 s (22 atoms, 2×2×2 k-mesh) to 3.0 min (87 atoms, 1 k-point, charged cell) on 16 vCPUs (AMD EPYC), summing to 18 min.", "r²SCAN+U single point (22 atoms, 2×2×2 k-mesh, spin-polarised): 9 s on 4 vCPUs (AMD EPYC).", "r²SCAN+U single point, 6 runs (87 atoms, 1 k-point, spin-polarised, charged cell): 16 to 36 s each on 16 vCPUs (AMD EPYC), summing to 2.8 min.", "The learned potential PET-OMat, relaxations and nudged elastic bands for a vacancy's hops, then single points of the smaller cell in MACE-MPA-0 (87 atoms, at least 5 paths, minima and saddles relaxed again with 175 atoms): 11 min on 16 vCPUs (AMD EPYC).", "The learned potential PET-OMat, finite-difference Hessian to precondition DFT's steps, 3 runs (87 atoms): 46 to 70 s each on 4 vCPUs, summing to 3.1 min.", "Together these used 8.7 vCPU-hours."]}}